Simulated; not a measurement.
{"formula": "Pd13Cu2", "space_group": "P-1", "property": "magnetic moments under pressure", "method": {"name": "r²SCAN, from cells of slightly less and more volume with the shape and atoms relaxed, at 0 K", "program": "dft", "known_error": "In our tests of r²SCAN on three strongly magnetic metals, the net moment's fall with pressure was within 12% of the measured one in two of them, but three times too small in YFe₂, and in 29 crystals whose d ln m/d ln V was 1 or more, another meta-GGA found no magnetic order in half, and typically differed by a factor of two in the rest."}, "caution": "The crystal's structure or ground state is in some doubt; see the notes after the results.", "structure": {"cell": {"a": 4.747, "b": 6.714, "c": 7.259, "alpha": 71.66, "beta": 84.02, "gamma": 90.01}, "sites": [["Pd", "1a", 0, 0, 0], ["Pd", "2i", 0.1326, 0.2593, 0.2083], ["Pd", "2i", 0.1987, 0.3979, 0.7987], ["Pd", "2i", 0.2633, 0.5318, 0.4017], ["Pd", "2i", 0.3345, 0.6672, 0.9987], ["Pd", "2i", 0.3924, 0.8047, 0.5962], ["Pd", "2i", 0.4669, 0.9317, 0.2032], ["Cu", "2i", 0.0678, 0.1328, 0.5994]], "relaxed_in": "r²SCAN", "starting_structure": "a calculated one from the Alexandria database"}, "values": {"log_moment_slope_with_log_volume": 0.91, "hydrostatic_bulk_modulus_GPa": 180}, "ground_state": {"method": "r²SCAN", "program": "dft", "energy_above_hull_meV_per_atom": 10, "magnetic_order": "ferromagnetic"}, "notes_on_the_results": {"notes": ["With 2% less and more volume (steps of 0.02 in ln V), and the shape and atoms relaxed, in the same magnetic order, the pressure changes by +3.80 and −3.41 GPa, which is a bulk modulus of 180 GPa. Each 1% of volume changes a by 0.33%, b by 0.34% and c by 0.33%, and the angles too.", "The integral of the spin density's size, which is 0.32 μB per atom, changes by −2.10% when squeezed and by +1.56% when stretched, so d ln m/d ln V is 0.91. The net moment changes by −0.078 and +0.055 μB per formula unit.", "The remaining notes are on the crystal's structure and ground state.", "DFT often gives a metal weak moments that the real one lacks, so this one's may not be real."]}, "run_times": {"this_property": ["r²SCAN relaxation in a fixed cell, 11 runs (15 atoms, 432 k-points, spin-polarised): from 1.9 min (2 steps) to 4.0 min (3 steps) on 16 vCPUs (Intel Xeon), summing to 33 min."]}}